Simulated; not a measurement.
{"formula": "Ti3Ni4P4", "space_group": "Immm", "property": "band gap", "method": {"name": "HSE06, without phonons or spin–orbit coupling", "program": "dft", "known_error": "In our tests HSE06 closed several narrow gaps, of up to 0.3 eV, and an optical one of 0.75 eV. A zero can also be false where the real crystal has a lower symmetry."}, "caution": "The crystal's structure or ground state is in some doubt; see the notes after the results.", "values": {"band_gap_eV": 0.0}, "structure": {"cell": {"a": 3.52, "b": 6.475, "c": 11.914}, "sites": [["Ti", "2a", 0, 0, 0], ["Ti", "4j", 0.5, 0, 0.3872], ["Ni", "8l", 0, 0.3036, 0.3242], ["P", "4h", 0, 0.2123, 0.5], ["P", "4i", 0, 0, 0.2227]], "relaxed_in": "r²SCAN", "starting_structure": "a calculated one from the Alexandria database"}, "ground_state": {"method": "r²SCAN", "program": "dft", "energy_above_hull_meV_per_atom": 45, "band_gap_eV": 0.0, "magnetic_order": "none"}, "notes_on_the_results": {"notes": ["The remaining notes are on the crystal's structure and ground state.", "The crystal lies 45 meV per atom above another structure of this formula, one from OQMD in space group Pm."]}, "run_times": {"this_property": ["HSE06 single point with band energies (11 atoms, 135 k-points, bands at 14 k-points): 64 s on 16 vCPUs (Intel Xeon)."]}}